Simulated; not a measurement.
{"material": "amorphous SiO₂/largely crystalline HfO₂ with an oxide layer of 75% V and 25% Ti", "family": "dipole layers between amorphous silica and largely crystalline hafnia", "design": {"dopant": "V", "codopant": "Ti", "share": 25}, "added_cations_1e14_per_cm2": {"Ti": 1.81, "V": 5.44}, "method": "Learned potentials made this structure. NEP89 quenched the two films, and PET-MAD relaxed them, and then, with every mass set to 25 u, melted the middle of the stack at 5000 K, held it at 3200 K for 4.5 ps, cooled it to 1400 K in 9 ps and then to 100 K, and relaxed it. r²SCAN at 500 eV (PAW, Γ point, dipole correction) then relaxed it for up to 12 steps, towards 0.12 eV/Å. Atoms tagged 0 stayed where the potentials put them, and those tagged 2 moved as one body. The undoped stacks' and crystalline oxides' values were calculated beforehand in the DFT code, with the same PAW files. A threshold shift is the vacuum step of a blank, which is the same stack with a layer of HfO₂, less this stack's.", "check_against_measurements": "This method missed its check: for six elements, differences between mean shifts were 0.32 V off, where 0.25 was allowed and predicting no change gives 0.44. That supports a large change's direction, and not its size. The other quantities are unchecked. Measured with Ti alone, in other stacks: about +0.25 V for 1 nm of its oxide (Maeng et al., Applied Physics Letters 96, 082905, 2010). No measured shift was compared for V.", "limits": "There is no silicon channel, gate metal or fixed charge, and the layer was put at the interface by hand. The potentials have no explicit long-range electrostatics. PET-MAD's energies favour large dipoles more than r²SCAN's do, so it probably exaggerates differences between layers. The slab's free faces can set its gap. The melt's height is fixed by an assumed volume for each oxide, which the added thickness mostly repeats.", "note": "This is one small glass. Its step scatters from glass to glass by 0.6 to 1.2 V, depending on the layer, so only the mean of many is a prediction. A state's shares are as the DFT code divides it among the atoms, and another division would give other shares.", "zero_of_the_shifts": "The blank only adds HfO₂ to HfO₂, which should shift nothing, yet its vacuum step lies 0.26 ± 0.05 V from that of the stack with no layer, for an unknown cause. So the zero of these shifts is unsure by about that much, and those from the blank were mostly more negative than the measured ones. This layer's mean shift is negative from the blank and positive from the stack with no layer, so the calculation doesn't show which way it moves a threshold.", "threshold_shift_of_all_cells_V": {"mean": -0.222, "standard_error": 0.061, "cells": 125, "mean_from_the_stack_with_no_layer": 0.061}, "r2SCAN": {"vacuum_step_hafnia_less_silica_eV": -0.907, "slab_gap_eV": 2.16, "highest_filled_state_shares": {"Si": 0.0, "O": 0.94, "Hf": 0.06, "V": 0.01, "Ti": 0.0}, "lowest_empty_state_shares": {"Si": 0.0, "O": 0.24, "Hf": 0.02, "V": 0.67, "Ti": 0.08}, "threshold_shift_V": -0.877, "largest_force_left_eV_per_angstrom": 0.097, "dopants": {"Ti": {"effective_coordination_number": 5.07, "oxygen_bond_angstrom": 1.93, "share_of_its_oxygens_on_Si": 0.09, "share_of_its_oxygens_on_Hf": 0.36}, "V": {"effective_coordination_number": 4.04, "oxygen_bond_angstrom": 1.735, "share_of_its_oxygens_on_Si": 0.17, "share_of_its_oxygens_on_Hf": 0.54}}, "Si_O_Si_bridges": 45, "oxygens_on_one_Si": 6, "O_O_bonds": 0}, "structure_from_the_learned_potentials": {"cell_angstrom": [10.5, 10.5, 30.0], "elements": "Si Si Si O O Si O Si O O O O O Si O Si O Si O O O Si O O Si O O O O O Si Si Si O Si Si O Si O O O O Si O Si O O O O O Si Si O O O Si Si O O O Si O O Si O O O O O O O O O O Hf O Hf Hf Hf O O Hf O O O O O O Hf Hf O Hf Hf O O Hf Hf O O Hf Hf Hf O O O Hf O Hf O Hf Hf O O O O O Hf O O Hf O O O O O O O O O O Hf O O O O O Hf O O Hf O O O Hf O O O O O V O O O O O O O O Ti O O O Ti O O O V V V V V", "tags": "011111111000010101011101111100100011001111100111110000000001000010010111211122221121122112212122121221212111221211121122111121211211222121222221111111111111111111111111111", "positions_angstrom": [[6.223, 4.49, 6.666], [6.365, 4.258, 9.75], [8.572, 2.688, 10.667], [7.593, 0.494, 17.285], [6.624, 7.651, 11.2], [0.66, 5.759, 11.025], [0.705, 5.168, 9.532], [9.755, 7.899, 12.441], [8.332, 8.556, 12.802], [4.187, 0.811, 6.016], [7.568, 8.087, 6.117], [6.368, 3.982, 8.194], [7.666, 4.291, 5.918], [3.309, 7.436, 11.256], [9.73, 7.758, 7.598], [4.748, 2.258, 11.559], [4.166, 2.169, 8.21], [7.293, 2.335, 13.369], [9.373, 4.705, 7.853], [8.386, 2.157, 12.166], [1.822, 8.543, 19.652], [4.332, 9.003, 13.687], [4.89, 8.663, 6.471], [7.394, 3.854, 13.917], [6.951, 8.965, 12.052], [5.787, 5.703, 9.873], [9.804, 6.48, 11.576], [7.042, 10.181, 10.986], [3.679, 10.112, 8.309], [10.27, 10.38, 7.326], [7.447, 0.112, 9.472], [9.988, 9.17, 8.34], [6.169, 7.696, 6.926], [6.127, 0.39, 8.491], [5.794, 7.266, 9.888], [2.974, 4.621, 12.308], [9.416, 6.224, 5.569], [9.2, 7.764, 6.064], [10.059, 3.09, 10.22], [1.337, 4.795, 12.13], [8.518, 3.174, 16.56], [2.675, 9.116, 11.192], [1.274, 8.792, 10.542], [8.571, 9.499, 9.017], [10.389, 3.931, 8.865], [4.288, 7.781, 10.012], [8.118, 1.57, 9.592], [7.812, 4.1, 10.431], [10.46, 9.014, 11.453], [3.393, 10.222, 14.044], [9.216, 4.729, 6.222], [3.746, 9.859, 6.689], [6.428, 7.874, 8.55], [5.076, 3.48, 6.061], [2.205, 9.547, 6.149], [0.645, 10.102, 5.993], [0.906, 2.618, 6.323], [0.977, 9.071, 8.96], [0.717, 1.18, 5.521], [5.441, 3.23, 10.509], [3.995, 2.358, 6.59], [5.842, 6.102, 6.628], [2.51, 2.918, 6.198], [4.596, 0.791, 8.972], [4.407, 0.968, 10.592], [0.59, 2.769, 7.943], [10.373, 3.712, 5.647], [1.625, 7.121, 10.77], [10.183, 8.895, 5.298], [3.794, 7.675, 12.837], [5.802, 1.965, 12.777], [3.552, 5.757, 11.319], [9.714, 4.686, 22.88], [4.841, 3.329, 20.712], [9.4, 7.127, 20.555], [6.41, 6.872, 19.355], [0.965, 0.55, 23.173], [6.214, 8.459, 24.27], [2.71, 3.212, 24.272], [6.214, 9.933, 22.881], [3.887, 6.733, 18.414], [6.246, 1.66, 20.46], [6.214, 1.96, 22.687], [5.611, 1.826, 18.439], [3.552, 3.418, 17.206], [4.462, 1.916, 24.645], [0.964, 1.921, 24.645], [4.117, 8.59, 20.67], [6.197, 8.317, 20.73], [9.714, 3.214, 24.272], [2.715, 9.936, 22.887], [9.933, 1.693, 20.645], [6.211, 3.211, 24.272], [5.886, 6.214, 14.008], [0.964, 7.169, 24.646], [9.717, 8.463, 24.274], [0.431, 4.574, 19.367], [2.714, 1.963, 22.687], [1.69, 6.094, 15.692], [4.464, 0.549, 23.172], [4.462, 5.797, 23.166], [3.252, 10.132, 16.101], [6.217, 7.209, 22.683], [0.969, 0.5, 21.01], [7.96, 1.916, 24.644], [2.872, 6.819, 20.281], [2.613, 4.643, 19.56], [6.257, 4.868, 20.378], [7.965, 7.166, 24.639], [0.963, 5.802, 23.17], [2.882, 2.842, 20.7], [0.96, 4.363, 24.699], [4.556, 5.948, 21.1], [0.881, 6.163, 20.963], [4.241, 0.869, 21.033], [4.462, 4.357, 24.693], [2.773, 5.331, 17.356], [9.897, 8.543, 18.974], [9.72, 1.965, 22.689], [2.715, 8.461, 24.272], [0.103, 7.618, 13.792], [10.117, 1.102, 16.451], [5.201, 0.286, 16.238], [8.08, 0.871, 21.059], [7.962, 4.358, 24.695], [6.182, 10.1, 19.574], [9.716, 9.935, 22.886], [10.165, 7.53, 16.583], [7.874, 5.862, 21.176], [6.213, 4.683, 22.88], [1.207, 2.108, 17.468], [6.052, 3.391, 16.089], [4.465, 7.164, 24.639], [2.713, 7.212, 22.685], [9.725, 7.215, 22.686], [2.394, 1.656, 19.113], [7.963, 5.798, 23.168], [1.589, 9.264, 17.101], [2.711, 4.685, 22.884], [7.964, 0.547, 23.172], [4.466, 9.606, 24.697], [7.962, 9.607, 24.698], [0.966, 9.611, 24.702], [3.012, 10.15, 19.908], [9.372, 5.679, 19.186], [1.072, 4.073, 17.418], [0.818, 3.305, 20.964], [2.321, 1.283, 16.101], [7.4, 3.257, 20.215], [5.229, 3.24, 17.504], [6.092, 8.552, 17.356], [3.948, 10.013, 18.148], [3.411, 5.07, 13.805], [8.091, 8.564, 20.962], [9.44, 5.373, 15.136], [5.677, 4.68, 18.391], [10.156, 2.51, 18.862], [1.331, 6.48, 18.389], [5.743, 6.666, 17.632], [7.835, 1.343, 14.576], [4.452, 5.823, 16.196], [5.807, 9.346, 13.122], [7.74, 4.57, 15.583], [7.06, 5.96, 16.557], [4.285, 8.175, 15.128], [3.431, 3.079, 12.066], [0.116, 6.605, 15.285], [0.754, 8.15, 18.101], [5.884, 10.199, 17.706], [8.499, 1.486, 16.228], [4.405, 6.355, 14.529]]}, "structure_after_r2SCAN": {"cell_angstrom": [10.5, 10.5, 30.0], "elements": "Si Si Si O O Si O Si O O O O O Si O Si O Si O O O Si O O Si O O O O O Si Si Si O Si Si O Si O O O O Si O Si O O O O O Si Si O O O Si Si O O O Si O O Si O O O O O O O O O O Hf O Hf Hf Hf O O Hf O O O O O O Hf Hf O Hf Hf O O Hf Hf O O Hf Hf Hf O O O Hf O Hf O Hf Hf O O O O O Hf O O Hf O O O O O O O O O O Hf O O O O O Hf O O Hf O O O Hf O O O O O V O O O O O O O O Ti O O O Ti O O O V V V V V", "tags": "011111111000010101011101111100100011001111100111110000000001000010010111211122221121122112212122121221212111221211121122111121211211222121222221111111111111111111111111111", "positions_angstrom": [[6.223, 4.49, 6.666], [6.363, 4.258, 9.752], [8.574, 2.675, 10.658], [7.27, 0.718, 17.295], [6.5, 7.734, 11.215], [0.605, 5.804, 11.0], [0.688, 5.186, 9.519], [9.698, 7.983, 12.363], [8.279, 8.633, 12.739], [4.187, 0.811, 6.016], [7.568, 8.087, 6.117], [6.368, 3.982, 8.194], [7.666, 4.291, 5.918], [3.298, 7.425, 11.236], [9.73, 7.758, 7.598], [4.676, 2.282, 11.526], [4.166, 2.169, 8.21], [7.193, 2.355, 13.316], [9.373, 4.705, 7.853], [8.326, 2.138, 12.148], [1.45, 8.777, 19.583], [4.298, 8.992, 13.705], [4.89, 8.663, 6.471], [7.26, 3.874, 13.818], [6.877, 9.048, 12.039], [5.842, 5.717, 9.922], [9.747, 6.564, 11.492], [7.006, 10.244, 10.964], [3.679, 10.112, 8.309], [10.27, 10.38, 7.326], [7.454, 0.127, 9.455], [9.988, 9.17, 8.34], [6.169, 7.696, 6.926], [6.127, 0.39, 8.491], [5.76, 7.276, 9.877], [2.887, 4.632, 12.29], [9.416, 6.224, 5.569], [9.2, 7.764, 6.064], [10.066, 3.094, 10.23], [1.255, 4.833, 12.111], [8.163, 3.366, 16.398], [2.695, 9.111, 11.184], [1.284, 8.82, 10.54], [8.571, 9.499, 9.017], [10.389, 3.931, 8.865], [4.226, 7.712, 9.935], [8.151, 1.574, 9.554], [7.808, 4.079, 10.421], [10.458, 9.09, 11.417], [3.22, 10.108, 14.035], [9.216, 4.729, 6.222], [3.746, 9.859, 6.689], [6.428, 7.874, 8.55], [5.076, 3.48, 6.061], [2.205, 9.547, 6.149], [0.645, 10.102, 5.993], [0.906, 2.618, 6.323], [0.977, 9.071, 8.96], [0.717, 1.18, 5.521], [5.402, 3.251, 10.494], [3.995, 2.358, 6.59], [5.842, 6.102, 6.628], [2.51, 2.918, 6.198], [4.596, 0.791, 8.972], [4.358, 0.982, 10.574], [0.59, 2.769, 7.943], [10.373, 3.712, 5.647], [1.598, 7.145, 10.777], [10.183, 8.895, 5.298], [3.842, 7.651, 12.81], [5.71, 1.956, 12.737], [3.504, 5.741, 11.3], [9.314, 4.924, 22.816], [4.447, 3.552, 20.662], [9.015, 7.347, 20.482], [6.026, 7.066, 19.318], [0.565, 0.789, 23.109], [5.814, 8.698, 24.206], [2.31, 3.451, 24.208], [5.814, 10.172, 22.817], [3.532, 6.978, 18.331], [5.858, 1.886, 20.404], [5.813, 2.199, 22.624], [5.248, 2.03, 18.344], [3.182, 3.581, 17.136], [4.062, 2.154, 24.581], [0.564, 2.16, 24.581], [3.737, 8.812, 20.598], [5.817, 8.546, 20.676], [9.313, 3.453, 24.209], [2.315, 10.174, 22.823], [9.538, 1.941, 20.575], [5.81, 3.45, 24.208], [5.894, 5.98, 14.18], [0.564, 7.408, 24.582], [9.317, 8.702, 24.21], [0.056, 4.799, 19.289], [2.314, 2.202, 22.623], [1.404, 6.195, 15.637], [4.063, 0.788, 23.108], [4.061, 6.036, 23.102], [2.928, 10.372, 16.04], [5.817, 7.448, 22.619], [0.567, 0.75, 20.94], [7.559, 2.155, 24.58], [2.496, 7.047, 20.214], [2.243, 4.873, 19.492], [5.865, 5.088, 20.323], [7.564, 7.405, 24.575], [0.563, 6.041, 23.106], [2.491, 3.062, 20.654], [0.56, 4.602, 24.635], [4.161, 6.182, 21.036], [0.498, 6.4, 20.887], [3.837, 1.1, 20.97], [4.062, 4.596, 24.63], [2.455, 5.508, 17.33], [9.535, 8.741, 18.862], [9.32, 2.204, 22.625], [2.314, 8.7, 24.208], [0.023, 7.699, 13.719], [9.839, 1.302, 16.44], [4.898, 0.456, 16.159], [7.684, 1.109, 21.002], [7.562, 4.597, 24.631], [5.794, 10.345, 19.549], [9.316, 10.174, 22.822], [9.912, 7.75, 16.456], [7.489, 6.088, 21.11], [5.813, 4.921, 22.816], [0.911, 2.344, 17.399], [5.707, 3.592, 15.997], [4.065, 7.403, 24.575], [2.312, 7.451, 22.622], [9.324, 7.454, 22.622], [2.049, 1.875, 19.048], [7.562, 6.036, 23.104], [1.277, 9.488, 17.037], [2.31, 4.924, 22.82], [7.563, 0.786, 23.108], [4.066, 9.844, 24.633], [7.562, 9.846, 24.634], [0.566, 9.85, 24.638], [2.663, 10.374, 19.817], [9.003, 5.904, 19.112], [0.723, 4.298, 17.359], [0.435, 3.541, 20.901], [2.013, 1.501, 15.986], [7.003, 3.479, 20.114], [4.88, 3.447, 17.416], [5.819, 8.79, 17.379], [3.613, 10.244, 18.069], [3.307, 5.095, 13.786], [7.712, 8.787, 20.861], [9.076, 5.597, 15.056], [5.262, 4.871, 18.337], [9.832, 2.724, 18.78], [0.981, 6.705, 18.302], [5.418, 6.908, 17.579], [7.649, 1.38, 14.56], [4.166, 5.9, 16.17], [5.743, 9.439, 13.118], [7.364, 4.81, 15.43], [6.76, 6.13, 16.617], [4.392, 8.123, 15.092], [3.352, 3.096, 12.026], [-0.153, 6.742, 15.224], [0.428, 8.374, 18.039], [5.577, 10.442, 17.661], [8.217, 1.67, 16.214], [4.358, 6.334, 14.512]]}, "run_times": ["melt and quench of 2 cells with the learned potential PET-MAD, 64 runs (171 atoms): 2,806 to 5,474 s each on 4 vCPUs (AMD EPYC, Intel Xeon).", "r²SCAN relaxation, 127 runs (171 atoms): 115 to 875 s each on 16 vCPUs (AMD EPYC, Intel Xeon).", "HSE06 single point, 4 runs (171 atoms): 516 to 1,240 s each on 16 vCPUs (AMD EPYC, Intel Xeon)."]}